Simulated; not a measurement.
{"step": "Mo(OH)Cl4* + H* → MoCl4* + H2O*", "face": "Mo(321)", "about": "Part of a network of reactions for the thermal atomic layer deposition of Mo on itself. The slab was cut from the crystal at rev-vdW-DF2's lattice (a = 3.149 Å), and is 8.2 Å thick, with its lowest 45% of atoms held. It has narrow (110) terraces, between close-packed steps. In rev-vdW-DF2's tests of this slab with Cl, CO and an adatom, a finer k-mesh than the energies' moved an energy of adsorption by up to 0.02 eV (0.9%), a wider cell (where the site was the same) by 0.010 eV (0.5%), and more held layers by 0.007 eV (0.4%), where the percentages are of those energies' mean size.", "method": "Plane-wave PAW DFT in our DFT code. rev-vdW-DF2 made the structures and vibrations, from starts that learned potentials proposed, and r²SCAN+rVV10, optB88-vdW and RPBE are single points on those structures. optB88-vdW is close kin to rev-vdW-DF2, so their agreement shows little, and RPBE has no dispersion, so it binds large fragments too weakly. A star marks what is adsorbed. Each fragment is alone in its cell on a clean face, where a film that grows is crowded and rough. Energies are electronic, with no zero-point energy unless they say so. The slab is Mo66, with its lowest 30 atoms held, in a cell of 1.11 nm² by 25 Å, with a dipole correction. Its k-mesh is 2×2 shifted for structures and 3×3 for energies, which are extrapolated from a Gaussian smearing of 0.2 eV. Each energy had a search for lower electronic states. rev-vdW-DF2's also tested for a magnet, and the other methods have spin only where it found one. Wavenumbers are with the slab held still, so by the reduced mass the stretch of a bond to one of its atoms is too low, by up to about half where that atom is much the lighter. Reactants and products are each at their lowest found, and apart, from runs that aren't among those timed here. For a metal complex that any cycle doses, a whole silane, H2, O2, O3 and N2O, that is only among the forms in which it lands from the gas. Atoms count as bonded within 1.22 times the sum of their covalent radii plus 0.1 Å, and hollows of different stacking aren't told apart.", "search": "The learned potential PET-MAD began 36 scans and 80 guesses with the bonds half made, and refined the lowest. Another learned potential climbed from 32 copies of the lowest tops. DFT tried 3 of the lowest paths, and a lower one may exist. Moves between sites and conformers are taken to be faster than the step. One calculator jumped between all these structures, which is the likely cause of any warning on its trajectory's energy.", "known_errors": ["Against 15 barriers of small molecules on Ru, Rh, Ir and NiAl, derived from measurements (three are those of functionals that match molecular beams, one of them RPBE), the mean absolute error was 0.41 eV (46% of the mean size) in rev-vdW-DF2, 0.50 (55%) in r²SCAN+rVV10, 0.35 (39%) in optB88-vdW and 0.16 (18%) in RPBE. On average rev-vdW-DF2 put the 7 from the gas 0.56 eV (77%) too low, the 5 splittings on the surface 0.29 eV (31%) too low and the 3 recombinations 0.28 eV (22%) too high. In rev-vdW-DF2, 29 differences between them of over 0.2 eV (0.87 on average) were 58% off, and 86% had the right sign. So rev-vdW-DF2 missed our pass mark (0.2 eV and 25%, with differences under 50% off and 85% right in sign). RPBE met it. Trends between faces are barely tested. No measured case had a halogen, a precursor or a large ligand, or was on Mo or a silicide.", "In all 26 whole reactions that were checked against tabulated enthalpies (of metal halides, carbonyls and RuO₄), all four methods put the way from the gaseous precursor to the film too far uphill, by a mean 1.6 to 1.9 eV a molecule (47% to 57% of the mean size). Their spread doesn't show this error, and how it's shared among the steps is unknown.", "A random 162 steps were searched again on PET-MAD alone, about three times as hard and from another seed. In rev-vdW-DF2 its top was over 0.1 eV lower (about 14% of a typical barrier) in 24, and that much higher in 11. Only 10 of the lower ones were converged saddles that lead to the products, and those were at most 0.5 eV lower.", "As a test of the program alone, VASP made r²SCAN+rVV10 single points on the same structures for 1099 steps of smaller fragments without spin. Its barriers differed from our DFT code's by a mean 0.004 eV (0.6% of their mean size), and by at most 0.03."], "outcome": "On the lowest proposed path DFT couldn't converge this step's saddle, so the barrier is only an estimate, which may be too high or too low. The top is no stationary point: DFT relaxed it with its reacting coordinates held where PET-MAD's path was highest, and with springs on any other bond within the adsorbate that was about to part. ", "reaction_energy_eV": {"rev-vdW-DF2": 0.88, "r²SCAN+rVV10": 0.97, "optB88-vdW": 0.86, "RPBE": 0.69, "range": "0.28 eV, 33% of their mean size (0.11 eV without RPBE)", "signs": "agree"}, "in_rev-vdW-DF2": {"apart": {"Mo(OH)Cl4*": "Mo to 4 Mo; Cl to 2 Mo (×3); O to 2 Mo", "H*": "H to 2 Mo", "MoCl4*": "Mo to 4 Mo; Cl to 2 Mo (×3); Cl to 1 Mo", "H2O*": "O to 1 Mo"}, "at_the_top": {"bonds_to_the_slab_Å": {"Mo1–Mo(s)": [2.55, 2.7, 2.98, 3.05, 3.28], "Cl3–Mo(s)": [2.49, 2.57, 2.65], "Cl4–Mo(s)": [2.43, 2.52], "Cl5–Mo(s)": [2.43], "O6–Mo(s)": [2.09, 2.18], "H8–Mo(s)": [1.91, 1.94]}, "own_bonds_Å": {"Mo1–Cl2": 2.4, "Mo1–Cl3": 2.86, "Mo1–Cl4": 2.86, "Mo1–Cl5": 2.49, "Mo1–O6": 2.53, "O6–H7": 0.98}, "bader_charge_e": -2.33, "bader_charges_e": {"Mo1": 0.91, "Cl2": -0.55, "Cl3": -0.58, "Cl4": -0.57, "Cl5": -0.55, "O6": -1.16, "H7": 0.58, "H8": -0.41}, "work_function_eV": {"clean": 4.45, "with_it": 4.97}, "d_band_centre_of_the_bonded_atoms_when_clean_eV": -0.19, "largest_move_of_a_slab_atom_Å": 0.24, "wavenumbers_cm-1": "362i 83i 32i 66 78 91 123 140 144 159 166 184 222 248 263 276 297 305 466 514 687 926 1340 3567", "structure_Å": "Mo1 0.00 0.00 1.15; Cl2 0.43 0.04 3.50; Cl3 2.84 0.03 1.40; Cl4 0.28 -2.72 1.99; Cl5 -0.89 2.25 1.73; O6 -2.29 -0.91 1.72; H7 -2.54 -1.33 2.57; H8 -3.16 -2.56 0.75; Mo(s) 0.62 -1.46 -1.46; Mo(s) -1.40 0.40 -1.46; Mo(s) -0.41 2.74 -0.60; Mo(s) 1.57 0.90 -0.65; Mo(s) -1.36 -2.12 0.17; Mo(s) 3.64 -0.99 -0.73; Mo(s) 4.58 1.44 -0.01; Mo(s) 0.63 -4.13 0.04; Mo(s) -3.41 -0.25 0.09; Mo(s) -4.36 -2.74 -0.72"}}, "notes": ["In rev-vdW-DF2, r²SCAN+rVV10, optB88-vdW, RPBE the top lies below the reactants or the products, so the barrier is only the rise to the higher of those."], "run_times": ["a search for a fragment's poses with the learned potential PET-MAD (73 atoms): 699 s on 16 vCPUs (AMD EPYC).", "a search for a step's saddles with the learned potential PET-MAD (74 atoms): 2,763 s on 16 vCPUs (AMD EPYC).", "rev-vdW-DF2 search for a saddle and its ends in our DFT code, with the learned potential PET-MAD choosing the steps (74 atoms): 2,179 s on 16 vCPUs (AMD EPYC).", "rev-vdW-DF2 relaxation of a slab in our DFT code (66 atoms): 29 s on 16 vCPUs (AMD EPYC).", "rev-vdW-DF2 single point on a slab in our DFT code, with a search for lower electronic states, 3 runs (66 to 74 atoms): 16 to 570 s each on 16 vCPUs (AMD EPYC).", "r²SCAN+rVV10 single point on a slab in our DFT code, with a search for lower electronic states, 2 runs (66 to 74 atoms): 117 to 261 s each on 16 vCPUs (AMD EPYC).", "optB88-vdW single point on a slab in our DFT code, with a search for lower electronic states, 2 runs (66 to 74 atoms): 36 to 78 s each on 16 vCPUs (AMD EPYC).", "RPBE single point on a slab in our DFT code, with a search for lower electronic states, 2 runs (66 to 74 atoms): 34 to 76 s each on 16 vCPUs (AMD EPYC, Intel Xeon).", "searches for saddles and their ends with a learned potential, and not DFT (74 atoms): 8 s on one shared H100.", "rev-vdW-DF2 force constants of an adsorbate by finite differences in our DFT code, 2 runs (74 atoms): 511 to 514 s each on 16 vCPUs (AMD EPYC)."]}